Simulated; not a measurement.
{"formula": "TiMn2Rh3", "space_group": "P4/mmm", "property": "relaxed structure and formation energy", "method": {"name": "r²SCAN", "program": "dft", "known_error": "On magnetic metals in our tests, it missed measured formation enthalpies by 0.08 eV per atom and volumes by 2% on average. Its competing phases and elements may have used any of our builds. Put on one zero, their energies agreed within 0.13 meV per atom in nine of ten, but about one magnetic run in fifty ended in another state."}, "notes": ["A learned potential took the relaxation's first steps, and DFT finished it. No distortion of lower symmetry was looked for, except any that an order of spins or orbitals brings, so the crystal may be unstable against one.", "The hull is built from a list of measured and predicted phases of these elements, in the same method. Most of those were relaxed by a learned potential and then loosely by DFT, which in a few left the potential's cell as it was.", "In our tests the cohesive energies of 22 transition metals missed by 0.4 eV per atom on average, and a compound carries its elements' errors in proportion.", "The states at the Fermi level are averaged over about 0.1 eV.", "A label such as Rh1 counts that element's sites, in the structure's order.", "The formation energy is relative to ω-Ti (lower in r²SCAN than its usual form), antiferromagnetic δ-Mn (lower in r²SCAN than its usual form) and fcc Rh.", "r²SCAN can give a metal moments that are too large, or that the real one lacks, and can choose the wrong order.", "r²SCAN's large moments on Mn made several metals' volumes over 5% too large in our tests."], "values": {"formation_energy_eV_per_atom": -0.653, "energy_above_hull_meV_per_atom": 26, "cohesive_energy_eV_per_atom": 5.23, "band_gap_eV": 0.0, "states_at_fermi_level_per_eV_per_atom": 0.37, "unenhanced_sommerfeld_coefficient_mJ_per_K2_per_mol_of_atoms": 0.86, "density_g_per_cm3": 9.01, "volume_Å3_per_atom": 14.32, "magnetic_order": "antiferromagnetic", "kind_of_order_is_decided_in_this_method": true, "net_moment_μB_per_formula_unit": 0.0, "dimensions_of_bonding": 3, "is_polar": false, "nearest_neighbours_Å": {"Ti–Rh": 2.62, "Mn–Rh": 2.63}, "neighbours": {"Ti": "8 Rh at 2.62 Å, 2 Mn at 3.05 Å and 4 Ti at 3.09 Å", "Mn": "8 Rh (4 at 2.63 and 4 at 2.71 Å), 5 Mn (1 at 2.92 and 4 at 3.09 Å) and 1 Ti at 3.05 Å", "Rh1": "8 Mn at 2.63 Å and 6 Rh (2 at 3.07 and 4 at 3.09 Å)", "Rh2": "4 Ti at 2.62 Å, 4 Mn at 2.71 Å and 6 Rh (1 at 2.89, 1 at 3.07 and 4 at 3.09 Å)"}, "lowest_mixture_of_other_formulas": [{"formula": "TiMn5Rh6", "space_group": "Cmmm", "share_of_atoms": 0.5, "formation_energy_eV_per_atom": -0.562, "structure_is_by_analogy": true}, {"formula": "TiMnRh2", "space_group": "Fm-3m", "share_of_atoms": 0.5, "formation_energy_eV_per_atom": -0.756, "structure_is_from": "the Materials Project"}], "energy_above_that_mixture_meV_per_atom": 7}, "structure": {"cell": {"a": 3.086, "c": 9.024}, "sites": [["Ti", "1a", 0, 0, 0], ["Mn", "2g", 0, 0, 0.3381], ["Rh", "1d", 0.5, 0.5, 0.5], ["Rh", "2h", 0.5, 0.5, 0.1603]], "relaxed_in": "r²SCAN", "before_relaxation": {"source": "a calculated one from the Alexandria database", "space_group": "P4/mmm", "cell": {"a": 3.091, "c": 9.106}, "sites": [["Ti", "1a", 0, 0, 0], ["Mn", "2g", 0, 0, 0.3376], ["Rh", "1d", 0.5, 0.5, 0.5], ["Rh", "2h", 0.5, 0.5, 0.1619]]}}, "notes_on_the_results": {"notes": ["The crystal lies 26 meV per atom above another structure of this formula, one built by analogy with a form of TiRh₃In₂, in space group Cmmm. That structure has a formation energy of −0.679 eV per atom and 14.3 Å³ per atom, and is listed with 12 atoms in its primitive cell. On its own mesh of k-points, that structure's gap is zero in r²SCAN."]}, "run_times": {"relaxation_and_ground_state": ["The learned potential PET-OMat, first guess at the structure, which DFT may not use (6 atoms): 14 s on 4 vCPUs (AMD EPYC).", "r²SCAN single point, 17 runs (spin-polarised): from 9 s (6 atoms, 128 k-points) to 27 s (12 atoms, 324 k-points, light settings) on 4 vCPUs (AMD EPYC), summing to 4.8 min.", "r²SCAN single point, 6 runs (spin-polarised): from 9 s (12 atoms, 400 k-points, light settings) to 41 s (24 atoms, 192 k-points, light settings) on 16 vCPUs (AMD EPYC), summing to 1.7 min.", "r²SCAN relaxation, 5 runs (spin-polarised): from 10 s (6 atoms, 432 k-points, 6 steps) to 19 s (12 atoms, 242 k-points, 6 steps) on 16 vCPUs (AMD EPYC), summing to 67 s.", "r²SCAN single point with band energies (12 atoms, 512 k-points, bands at 162 k-points, spin-polarised): 28 s on 16 vCPUs (AMD EPYC).", "Together these used 73 vCPU-minutes."]}}